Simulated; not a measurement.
{"formula": "Y6Fe", "space_group": "Pnma", "property": "orbital make-up of the electronic states", "method": {"name": "r²SCAN, with Löwdin's projections of the states", "program": "our DFT code", "known_error": "In our tests on 61 crystals, our DFT code and VASP agreed within 0.05 eV on a centre and 1 point on a share nine times in ten, but another choice of orbitals often changes a share by 10 to 60% of itself, and typically moves a centre by 0.1 eV, or by 0.3 for an early metal's d and 0.7 for a metal's p."}, "notes": ["Our DFT code projects the states on free atoms' orbitals, made orthogonal by Löwdin's method, and our own script averages over energy, so counts and shares are approximate.", "A shell's centre is the mean energy of the middle 80% of its filled states, over all its element's atoms, and its marks are the means around their 10% and 90% points. Its count includes its share of the bonds, so a formally empty shell has one too.", "Energies are from the Fermi level, and states are counted down to −12 eV, or −17 for Y 4d. A shell may have gaps between its marks, so its centre is a mean and needn't be a level. Weight in a distant band can pull a mark far out, and the centre too.", "Densities of states are of both spins, and are converged to about 5%, except beside narrow peaks and in dips. Those at the Fermi level are averaged over about 0.1 eV, so beside a steep edge they take in its tail.", "The rest of the states lies in shells that aren't named, such as most elements' outer s, or in no orbital, as between the atoms. Most metals' empty p shells aren't projected on, so their neighbours' counts and shares take in part of that weight.", "The d shell of Y is wide enough to take in part of the neighbours' states, so its weight in the filled states and at the Fermi level can be too high.", "The remaining notes are on the crystal's structure and ground state.", "r²SCAN puts the magnetic metals Cr, Fe and Co too low in energy beside many of their compounds, so one that has been made can seem unstable, most of all where that element is among its competing phases.", "r²SCAN can give a metal moments that are too large, or that the real one lacks, and can choose the wrong order."], "caution": "The crystal's structure or ground state is in some doubt; see the notes after the results.", "structure": {"cell": {"a": 12.103, "b": 11.077, "c": 6.386}, "sites": [["Y", "4c", 0.0041, 0.25, 0.2362], ["Y", "4c", 0.2522, 0.25, 0.9245], ["Y", "8d", 0.0009, 0.5766, 0.2527], ["Y", "8d", 0.2456, 0.5793, 0.9112], ["Fe", "4c", 0.1255, 0.25, 0.5823]], "relaxed_in": "r²SCAN", "starting_structure": "a calculated one from the Alexandria database"}, "values": {"filled_shells": {"Y 4d": {"electrons_per_atom": 2.0, "centre_eV": -1.17, "lower_mark_eV": -2.3, "upper_mark_eV": -0.3}, "Fe 3d": {"electrons_per_atom": 7.0, "centre_eV": -1.63, "lower_mark_eV": -2.3, "upper_mark_eV": -0.8}}, "states_at_the_fermi_level_per_eV_per_atom": 0.77, "mean_states_per_eV_per_atom_in_ranges_from_the_fermi_level": {"−1.5 to 0 eV": 1.23, "−0.3 to 0 eV": 0.85, "0 to 0.3 eV": 0.81, "0 to 1.5 eV": 1.37}, "shares_at_the_fermi_level_percent": {"Y 4d": 81, "Fe 3d": 4, "the rest": 14}, "states_at_the_fermi_level_per_eV_per_atom_of_its_element": {"Y 4d": 0.73, "Fe 3d": 0.24}}, "ground_state": {"method": "r²SCAN", "program": "our DFT code", "energy_above_hull_meV_per_atom": 119, "magnetic_order": "antiferromagnetic"}, "notes_on_the_results": {"notes": ["Within 1.5 eV of the Fermi level the density of states, per eV and atom and averaged over about 0.1 eV, is highest (1.81) at +1.30 eV. Within 1.5 eV of the Fermi level it is lowest (0.75) at +0.05 eV.", "The remaining notes are on the crystal's structure and ground state.", "In its magnetic order, a distortion strains the crystal by up to 0.4% and shifts atoms by up to 0.02 Å, which is averaged out in the structure that is given."]}, "run_times": {"this_property": ["Our DFT code, r²SCAN single point with density of states (56 atoms, 36 k-points, 6×6×6 k-mesh for the density of states, spin-polarised): 35 min on 16 vCPUs (Intel Xeon)."]}}